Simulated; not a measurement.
{"subject": "Diffusion of W along the coincidence interface of Rh(111) with N-terminated TiN(111)", "series": ["Solutes and the host's own atoms diffusing along the coincidence interface of Rh(111) with N-terminated TiN(111), in which the moving element changes", "Diffusion of W along interfaces of Rh (fcc), in which the liner or cap changes"], "method": "Plane-wave PAW r²SCAN, at a cutoff of 510 eV, with no spin–orbit coupling, zero-point energy, tunnelling or entropy. The periodic cell has 187 sites and one defect, 10.7 Å from its images. Its size is fixed, as are the atoms at its second interface, 12.7 Å away through the Rh and 9.0 Å on the other side. The perfect crystal's cell has 108 sites, and meshes that are about as dense. A learned potential proposed the defect's forms and the hops between them, some of several atoms at once, from 4.5 Å into the Rh, where heights are negative, to 1.0 Å beyond the interface. The guest wasn't tried on the sites of the TiN or inside that, where it may lie lower. An optimiser of ours then relaxed on r²SCAN's forces the forms that might be lowest, and the forms and saddles of the lowest routes, aiming at 0.03 eV/Å, on 4 k-points and with a Gaussian smearing of 0.25 eV. Those runs had no spin. It passed by those of the host's hops that the potential, corrected by the case's DFT results, put about 0.3 eV or more under their route's top. Hops in which atoms pass from site to site in a ring round the cell were left out. Each relaxed hop was traced from end to end, in steps that move no atom by more than about 1 Å, so a short one may have no points but its ends and its top. No frequencies were calculated. Each energy is a single point on 25 k-points, with a search for lower electronic states, extrapolated from a smearing of 0.15 eV. There the program solves a few k-points and interpolates to the rest, and the search's trials take a coarser mesh. The other methods are such single points on r²SCAN's deciding structures, on 25 k-points, scaled to their own volume of Rh: PBEsol (480 eV, lengths × 0.9943) and RPBE (480 eV, lengths × 1.0142). Lengths, charges and moments are r²SCAN's. A route is a chain of hops that carries W on without end, at least partly along the named direction, and its migration barrier is its highest point over that defect's lowest form. A guest and its vacancy or extra atom travel together, within about half the cell's width, so routes on which they part are left out. Each activation energy counts from the lowest state in its own cell, so where the interface binds the mover it can have a higher one than the crystal and still carry more. An activation energy adds the cost of forming that defect from the lowest state of W in the same cell, with the host's atoms taken from or given to the perfect crystal.", "known_errors": "In random cases without a gap, a second search, twice as hard and on another potential, changed the easiest direction's value by 0.03 eV on average (2% of the mean value), and by over 0.1 eV in 4 of 32, and the other direction's by 0.02 eV on average (1% of the mean value), and by over 0.1 eV in 3 of 32. In tests, mostly of metals' grain boundaries, a new search in a cell of about twice the area changed the easiest direction's value by 0.15 eV on average (8% of the mean value), and by over 0.1 eV in 7 of 12, and the other direction's by 0.13 eV on average (6% of the mean value), and by over 0.1 eV in 3 of 11. One ordered boundary or interface at 0 K isn't a real one, which is more disordered and has many routes.", "lab_check": "This sort missed its lab check, of activation energies along wires' interfaces. Differences between liners or caps were off by 0.39 eV, or 128% of their measured size. Real liners and caps are often amorphous, and ours are crystals.", "clean_interface": {"method": "r²SCAN", "surface_cells_of_wire_and_partner": [16, 13], "angle_between_their_shortest_lattice_vectors_deg": 13.9, "wire_strain_percent": 0, "partner_principal_strains_percent": [-0.4, -0.4], "wire_thickness_A": 12.7, "partner_thickness_A": 8.9, "wire_atoms_in_a_full_layer": 16, "wire_atoms_added_at_the_interface": 0, "wires_outer_layers": [{"atoms": 16, "spacing_from_the_partners_first_layer_A": 1.83}], "pairs_across_the_interface": {"Rh-N": {"shortest_A": 1.98, "within_2.56_A": {"pairs_per_nm2": 19.0, "mean_A": 2.12}}, "Rh-Ti": {"shortest_A": 2.86, "within_3.62_A": {"pairs_per_nm2": 33.0, "mean_A": 3.22}}}, "work_of_separation_J_m2": 2.13, "work_of_parting_one_layer_within_the_wire_J_m2": 4.41, "found_by": "learned potentials' searches over translations and the number of the wire's atoms, with the lowest forms relaxed in r²SCAN. The orientation and termination were chosen, and the interface was kept sharp."}, "in_the_perfect_crystal": [{"defect": "W on a site", "searched": {"PET-MAD": {"starts": 5, "forms": 1}, "r²SCAN": {"forms": 1}}, "forms": [{"form": "A", "W": {"neighbours_A": {"Rh": [2.67, 2.67, 2.67, 2.67, 2.67, 2.67, 2.67, 2.67, 2.67, 2.67, 2.67, 2.67]}, "next_atom_beyond_those_A": 3.8, "Voronoi_volume_A3": 13.5, "from_the_nearest_Rh_site_A": 0.0, "Bader_charge_e": 1.19}, "over_the_lowest_form_eV": {"r²SCAN": 0.0}}], "lowest_form_over_the_lowest_state_of_W_here_eV": {"r²SCAN": 0.0, "PBEsol": 0.0, "RPBE": 0.0}}, {"defect": "W in place of Rh, with one Rh vacancy", "searched": {"PET-MAD": {"starts": 20, "forms": 6, "paths": 12}, "r²SCAN": {"forms": 3, "paths": 1}}, "forms": [{"form": "A", "W": {"neighbours_A": {"Rh": [2.65, 2.65, 2.65, 2.65, 2.67, 2.67, 2.68, 2.69, 2.69, 2.69, 2.69, 2.72]}, "next_atom_beyond_those_A": 3.78, "Voronoi_volume_A3": 13.5, "from_the_nearest_Rh_site_A": 0.04, "Bader_charge_e": 1.2}, "emptiest_Rh_site_before_it_was_emptied": {"neighbours_A": {"Rh": [2.69, 2.69, 2.69, 2.69, 2.69, 2.69, 2.69, 2.69, 2.69, 2.69, 2.69, 2.69]}, "next_atom_beyond_those_A": 3.8, "Voronoi_volume_A3": 13.7}, "nearest_atom_to_that_site_now_A": 2.64, "W_to_that_A": 5.33, "over_the_lowest_form_eV": {"r²SCAN": 0.0}}, {"form": "B", "W": {"neighbours_A": {"Rh": [2.67, 2.67, 2.67, 2.67, 2.67, 2.67, 2.67, 2.67, 2.67, 2.67, 2.67, 2.67]}, "next_atom_beyond_those_A": 3.8, "Voronoi_volume_A3": 13.5, "from_the_nearest_Rh_site_A": 0.0, "Bader_charge_e": 1.19}, "emptiest_Rh_site_before_it_was_emptied": {"neighbours_A": {"Rh": [2.69, 2.69, 2.69, 2.69, 2.69, 2.69, 2.69, 2.69, 2.69, 2.69, 2.69, 2.69]}, "next_atom_beyond_those_A": 3.8, "Voronoi_volume_A3": 13.7}, "nearest_atom_to_that_site_now_A": 2.63, "W_to_that_A": 7.11, "over_the_lowest_form_eV": {"r²SCAN": 0.05}}, {"form": "C", "W": {"neighbours_A": {"Rh": [2.62, 2.62, 2.62, 2.62, 2.67, 2.67, 2.67, 2.69, 2.69, 2.69, 2.69]}, "next_atom_beyond_those_A": 3.75, "Voronoi_volume_A3": 14.3, "from_the_nearest_Rh_site_A": 0.04, "Bader_charge_e": 1.18}, "emptiest_Rh_site_before_it_was_emptied": {"neighbours_A": {"Rh": [2.69, 2.69, 2.69, 2.69, 2.69, 2.69, 2.69, 2.69, 2.69, 2.69, 2.69, 2.69]}, "next_atom_beyond_those_A": 3.8, "Voronoi_volume_A3": 13.7}, "nearest_atom_to_that_site_now_A": 2.62, "W_to_that_A": 2.65, "over_the_lowest_form_eV": {"r²SCAN": 0.16}}], "lowest_form_over_the_lowest_state_of_W_here_eV": {"r²SCAN": 1.73, "PBEsol": 1.96, "RPBE": 1.62}, "main_hops": [{"hop": 1, "between_forms": ["C", "C"], "atoms_that_move_A": [["W", 2.61]], "W_at_the_top": {"neighbours_A": {"Rh": [2.43, 2.43, 2.43, 2.43, 2.89, 2.89, 2.91, 2.91]}, "next_atom_beyond_those_A": 3.53, "Voronoi_volume_A3": 16.9, "Bader_charge_e": 1.17}, "top_over_its_two_ends_eV": {"r²SCAN": [2.28, 2.28]}, "top_over_the_lowest_form_eV": {"r²SCAN": 2.44}}], "lowest_route_in_any_direction": {"hops_in_a_repeat": 4, "repeat_A": 2.69, "highest_hop": 1, "migration_barrier_eV": {"r²SCAN": 2.44, "PBEsol": 2.48, "RPBE": 2.28}}}, {"defect": "W as an interstitial, or on a site beside an interstitial Rh atom", "not_calculated": "The learned potential put this defect's forms, and any routes that it found, over 1 eV above another's."}], "at_the_interface": [{"defect": "W on a site", "searched": {"PET-MAD": {"starts": 28, "forms": 12}, "r²SCAN": {"forms": 1}}, "forms": [{"form": "A", "W": {"height_A": -0.53, "neighbours_A": {"N": [2.06, 2.19, 2.21]}, "next_atom_beyond_those_A": 2.6, "Voronoi_volume_A3": 12.1, "from_the_nearest_Rh_site_A": 0.51, "Bader_charge_e": 1.58}, "over_the_lowest_form_eV": {"r²SCAN": 0.0}}], "lowest_form_over_the_lowest_state_of_W_here_eV": {"r²SCAN": 0.0, "PBEsol": 0.0, "RPBE": 0.0}}, {"defect": "W in place of Rh, with one Rh vacancy", "searched": {"PET-MAD": {"starts": 292, "forms": 269, "paths": 200}, "r²SCAN": {"forms": 21, "paths": 7, "further_tops_looked_at": 6}}, "forms": [{"form": "A", "W": {"height_A": -0.52, "neighbours_A": {"N": [2.03, 2.12, 2.2]}, "next_atom_beyond_those_A": 2.58, "Voronoi_volume_A3": 12.7, "from_the_nearest_Rh_site_A": 0.52, "Bader_charge_e": 1.62}, "emptiest_Rh_site_before_it_was_emptied": {"height_A": -0.86, "neighbours_A": {"N": [2.24, 2.27]}, "next_atom_beyond_those_A": 2.58, "Voronoi_volume_A3": 12.8}, "nearest_atom_to_that_site_now_A": 2.22, "W_to_that_A": 2.47, "over_the_lowest_form_eV": {"r²SCAN": 0.0}}, {"form": "B", "W": {"height_A": -0.78, "neighbours_A": {"N": [2.09, 2.15]}, "next_atom_beyond_those_A": 2.56, "Voronoi_volume_A3": 12.4, "from_the_nearest_Rh_site_A": 0.18, "Bader_charge_e": 1.53}, "emptiest_Rh_site_before_it_was_emptied": {"height_A": -0.86, "neighbours_A": {"N": [2.24, 2.27]}, "next_atom_beyond_those_A": 2.58, "Voronoi_volume_A3": 12.8}, "nearest_atom_to_that_site_now_A": 2.28, "W_to_that_A": 5.26, "over_the_lowest_form_eV": {"r²SCAN": 0.04}}, {"form": "C", "W": {"height_A": -0.79, "neighbours_A": {"N": [2.08, 2.14]}, "next_atom_beyond_those_A": 2.56, "Voronoi_volume_A3": 12.7, "from_the_nearest_Rh_site_A": 0.22, "Bader_charge_e": 1.51}, "emptiest_Rh_site_before_it_was_emptied": {"height_A": -0.93, "neighbours_A": {"N": [2.14]}, "next_atom_beyond_those_A": 2.58, "Voronoi_volume_A3": 13.0}, "nearest_atom_to_that_site_now_A": 2.17, "W_to_that_A": 2.97, "over_the_lowest_form_eV": {"r²SCAN": 0.05}}, {"form": "D", "W": {"height_A": -0.55, "neighbours_A": {"N": [2.03, 2.13, 2.28]}, "next_atom_beyond_those_A": 2.57, "Voronoi_volume_A3": 12.5, "from_the_nearest_Rh_site_A": 0.52, "Bader_charge_e": 1.59}, "emptiest_Rh_site_before_it_was_emptied": {"height_A": -0.93, "neighbours_A": {"N": [2.14]}, "next_atom_beyond_those_A": 2.58, "Voronoi_volume_A3": 13.0}, "nearest_atom_to_that_site_now_A": 2.18, "W_to_that_A": 3.02, "over_the_lowest_form_eV": {"r²SCAN": 0.09}}, {"form": "E", "W": {"height_A": -0.61, "neighbours_A": {"N": [2.07, 2.16, 2.27]}, "next_atom_beyond_those_A": 2.55, "Voronoi_volume_A3": 12.6, "from_the_nearest_Rh_site_A": 0.39, "Bader_charge_e": 1.61}, "emptiest_Rh_site_before_it_was_emptied": {"height_A": -0.86, "neighbours_A": {"N": [2.24, 2.27]}, "next_atom_beyond_those_A": 2.58, "Voronoi_volume_A3": 12.8}, "nearest_atom_to_that_site_now_A": 2.23, "W_to_that_A": 2.57, "over_the_lowest_form_eV": {"r²SCAN": 0.35}}], "lowest_form_over_the_lowest_state_of_W_here_eV": {"r²SCAN": 0.42, "PBEsol": 0.68, "RPBE": 0.32}, "main_hops": [{"hop": 1, "between_forms": ["B", "A"], "atoms_that_move_A": [["W", 2.62], ["Rh", 2.2]], "W_at_the_top": {"height_A": -0.69, "neighbours_A": {"N": [1.96, 2.31], "Rh": [2.37, 2.44, 2.47, 2.49, 2.56]}, "next_atom_beyond_those_A": 2.92, "Voronoi_volume_A3": 12.3, "Bader_charge_e": 1.6}, "top_over_its_two_ends_eV": {"r²SCAN": [2.05, 2.1]}, "top_over_the_lowest_form_eV": {"r²SCAN": 2.1}}, {"hop": 2, "between_forms": ["B", "E"], "atoms_that_move_A": [["W", 2.4], ["Rh", 2.26]], "W_at_the_top": {"height_A": -0.63, "neighbours_A": {"N": [1.98, 2.16], "Rh": [2.31, 2.42, 2.49, 2.57]}, "next_atom_beyond_those_A": 2.9, "Voronoi_volume_A3": 13.0, "Bader_charge_e": 1.63}, "top_over_its_two_ends_eV": {"r²SCAN": [2.05, 1.75]}, "top_over_the_lowest_form_eV": {"r²SCAN": 2.1}}], "lowest_route_along_[-101]": {"hops_in_a_repeat": 18, "repeat_A": {"[-101]": 10.75, "[1-21]": 0.0}, "highest_hop": 2, "migration_barrier_eV": {"r²SCAN": 2.1, "PBEsol": 2.87, "RPBE": 1.88}}, "lowest_route_along_[1-21]": {"hops_in_a_repeat": 18, "repeat_A": {"[-101]": 5.38, "[1-21]": 9.31}, "highest_hop": 2, "migration_barrier_eV": {"r²SCAN": 2.1, "PBEsol": 2.87, "RPBE": 1.88}}}, {"defect": "W as an interstitial, or on a site beside an interstitial Rh atom", "not_calculated": "The learned potential put this defect's forms, and any routes that it found, over 1 eV above another's."}], "result": {"in the perfect crystal": {"carried_in_r²SCAN_by": "W in place of Rh, with one Rh vacancy", "activation_energy_eV": {"r²SCAN": 4.17, "PBEsol": 4.44, "RPBE": 3.9}}, "along [-101]": {"carried_in_r²SCAN_by": "W in place of Rh, with one Rh vacancy", "activation_energy_eV": {"r²SCAN": 2.51, "PBEsol": 3.55, "RPBE": 2.2}}, "along [1-21]": {"carried_in_r²SCAN_by": "W in place of Rh, with one Rh vacancy", "activation_energy_eV": {"r²SCAN": 2.51, "PBEsol": 3.55, "RPBE": 2.2}}, "segregation_energy_eV_negative_if_bound": {"r²SCAN": -0.31, "PBEsol": -0.59, "RPBE": -0.32}, "easiest_top_over_the_lowest_state_in_the_perfect_crystal_eV": {"r²SCAN": 2.2, "PBEsol": 2.96, "RPBE": 1.88}, "easiest_direction_less_the_perfect_crystal_eV": {"r²SCAN": -1.66, "PBEsol": -0.89, "RPBE": -1.7}, "agreement": "The methods agree on the sign. In r²SCAN, PBEsol and RPBE the activation energy is lower along the interface. They span 0.81 eV, or 48% of the largest.", "with_the_segregation_energy_counted": {"about": "That difference plus the segregation energy is the change in the activation energy of the flux of W, while it's dilute and in equilibrium with the perfect crystal. A strongly bound one soon fills its sites, and then gains less.", "easiest_direction_less_the_perfect_crystal_eV": {"r²SCAN": -1.97, "PBEsol": -1.48, "RPBE": -2.03}, "agreement": "The methods agree on the sign. In r²SCAN, PBEsol and RPBE that flux has a lower activation energy along the interface. They span 0.55 eV, or 27% of the largest."}, "log10_rates": {"about": "The common logarithm of (kT/h) exp(−E/kT), per second, with that activation energy as E. The prefactor is assumed, and entropies and correlation are left out, so it may be off by a few powers of ten.", "at_100_C": {"easiest direction": {"r²SCAN": -21.0, "PBEsol": -35.1, "RPBE": -16.8, "spread": 18.3}, "perfect crystal": {"r²SCAN": -43.4, "PBEsol": -47.1, "RPBE": -39.8, "spread": 7.3}}, "at_400_C": {"easiest direction": {"r²SCAN": -5.6, "PBEsol": -13.4, "RPBE": -3.3, "spread": 10.1}, "perfect crystal": {"r²SCAN": -18.1, "PBEsol": -20.1, "RPBE": -16.1, "spread": 4.0}}}}, "structures": {"of": "W in place of Rh, with one Rh vacancy, at the interface, relaxed in r²SCAN", "cell_A": [[10.7495, 0.0, 0.0], [-5.3747, 9.3093, 0.0], [-5.3747, 3.1031, 21.6533]], "interface_at_z_A": 10.83, "symbols": "Ti Ti Ti Ti Ti Ti Ti Ti Ti Ti Ti Ti Ti N N N N N N N N N N N N N Rh Rh Rh Rh Rh Rh Rh Rh Rh Rh Rh Rh Rh Rh Rh Rh N N N N N N N N N N N N N Ti Ti Ti Ti Ti Ti Ti Ti Ti Ti Ti Ti Ti N N N N N N N N N N N N N Ti Ti Ti Ti Ti Ti Ti Ti Ti Ti Ti Ti Ti N N N N N N N N N N N N N Rh Rh Rh Rh Rh Rh Rh Rh Rh Rh Rh Rh Rh Rh Rh Rh Rh Rh Rh Rh Rh Rh Rh Rh Rh Rh Rh Rh Rh Rh Rh Rh Rh Rh Rh Rh Rh Rh Rh Rh Rh Rh Rh Rh Rh Rh Rh Rh Rh Rh Rh Rh Rh Rh Rh Rh Rh Rh Rh Rh Rh Rh Rh Rh Rh Rh Rh Rh Rh Rh Rh Rh Rh Rh Rh Rh Rh Rh W", "lowest_form_A": [[-1.63, 6.72, 17.83], [-3.73, 8.83, 17.93], [-4.52, 5.94, 17.79], [-5.84, 10.97, 17.79], [-6.61, 8.07, 17.83], [3.3, 5.22, 17.79], [-2.48, 3.81, 17.78], [-8.7, 10.27, 17.78], [1.26, 7.42, 17.79], [0.38, 4.55, 17.79], [5.37, 3.11, 17.78], [-0.82, 9.6, 17.79], [-2.95, 11.71, 17.83], [-3.28, 7.12, 18.84], [-5.44, 9.3, 18.84], [-6.2, 6.38, 18.72], [-7.46, 11.47, 18.85], [2.49, 8.59, 18.72], [1.65, 5.73, 18.67], [-4.15, 4.29, 18.85], [0.42, 10.74, 18.85], [-0.37, 7.92, 18.72], [-1.25, 5.03, 18.72], [3.7, 3.57, 18.72], [-2.47, 10.08, 18.84], [0.76, 2.89, 18.72], [-5.03, 3.46, 20.6], [-6.44, 5.83, 20.63], [-7.84, 8.12, 20.63], [-9.17, 10.39, 20.6], [-2.36, 3.34, 20.6], [-3.79, 5.76, 20.55], [-5.13, 8.16, 20.62], [-6.36, 10.42, 20.55], [0.4, 3.37, 20.63], [-1.06, 5.63, 20.63], [-2.45, 7.96, 20.62], [-3.61, 10.38, 20.62], [3.08, 3.44, 20.63], [1.65, 5.73, 20.65], [0.23, 7.99, 20.63], [-1.03, 10.32, 20.55], [-2.22, 2.08, 11.57], [-4.21, 4.32, 11.72], [0.38, 10.68, 11.68], [4.5, 6.44, 11.79], [3.64, 3.54, 11.81], [-2.53, 10.01, 11.7], [2.43, 8.7, 11.68], [1.62, 5.74, 11.83], [0.74, 2.85, 11.77], [-5.39, 9.28, 11.69], [-0.44, 7.88, 11.79], [-1.3, 5.04, 11.77], [-3.32, 7.16, 11.66], [-0.93, 3.33, 12.63], [-2.97, 5.51, 12.73], [6.95, 2.68, 12.77], [-4.99, 7.64, 12.73], [4.87, 4.75, 12.69], [4.08, 1.86, 12.74], [-6.98, 9.78, 12.7], [2.87, 6.96, 12.7], [1.99, 4.04, 12.7], [-4.17, 10.48, 12.71], [0.78, 9.03, 12.79], [-0.05, 6.2, 12.71], [-2.11, 8.33, 12.74], [-2.52, 3.81, 14.02], [-4.58, 5.97, 14.06], [5.33, 3.1, 14.04], [-6.64, 8.12, 14.04], [3.27, 5.26, 14.06], [2.44, 2.37, 14.06], [2.03, 10.27, 14.03], [1.21, 7.4, 14.07], [0.37, 4.52, 14.05], [-5.83, 10.97, 14.03], [-0.87, 9.55, 14.06], [-1.69, 6.68, 14.06], [-3.75, 8.82, 14.06], [-1.3, 5.0, 15.24], [-3.33, 7.17, 15.29], [-4.17, 4.29, 15.25], [-5.39, 9.29, 15.28], [-6.21, 6.44, 15.25], [3.71, 3.56, 15.25], [-7.49, 11.45, 15.24], [2.47, 8.63, 15.25], [1.62, 5.74, 15.24], [0.78, 2.85, 15.24], [0.4, 10.74, 15.26], [-0.44, 7.89, 15.27], [-2.52, 10.02, 15.29], [-2.92, 5.48, 16.47], [-4.97, 7.64, 16.49], [4.94, 4.77, 16.45], [-7.05, 9.79, 16.47], [2.88, 6.92, 16.43], [2.04, 4.06, 16.42], [-3.74, 2.63, 16.47], [0.81, 9.08, 16.46], [-0.02, 6.2, 16.43], [-0.86, 3.34, 16.45], [-1.26, 11.22, 16.47], [-2.1, 8.36, 16.5], [-4.16, 10.5, 16.49], [-3.71, 8.84, 1.16], [0.31, 1.86, 1.14], [-1.04, 4.21, 1.16], [-2.38, 6.53, 1.14], [-1.01, 8.84, 1.14], [3.0, 1.83, 1.14], [1.64, 4.16, 1.15], [0.33, 6.55, 1.14], [1.71, 8.84, 1.16], [5.7, 1.85, 1.16], [4.34, 4.14, 1.16], [3.04, 6.48, 1.14], [4.38, 8.83, 1.14], [8.39, 1.86, 1.16], [7.04, 4.18, 1.16], [5.7, 6.49, 1.14], [-2.35, 8.06, 3.33], [1.68, 1.08, 3.33], [0.34, 3.41, 3.33], [-1.0, 5.74, 3.34], [0.34, 8.06, 3.33], [4.37, 1.08, 3.34], [3.03, 3.4, 3.36], [1.69, 5.74, 3.34], [3.03, 8.06, 3.33], [7.06, 1.07, 3.35], [5.72, 3.41, 3.36], [4.37, 5.74, 3.34], [-5.03, 8.06, 3.33], [-1.0, 1.07, 3.34], [-2.34, 3.41, 3.34], [-3.68, 5.74, 3.34], [-0.99, 7.3, 5.54], [-2.33, 9.62, 5.55], [1.7, 2.63, 5.54], [0.36, 4.96, 5.53], [1.7, 7.29, 5.52], [0.36, 9.62, 5.55], [4.39, 2.63, 5.54], [3.06, 4.96, 5.53], [4.38, 7.29, 5.53], [3.04, 9.62, 5.54], [7.08, 2.63, 5.55], [5.74, 4.96, 5.53], [-3.68, 7.3, 5.54], [-5.02, 9.62, 5.54], [-0.98, 2.63, 5.52], [-2.33, 4.96, 5.54], [0.36, 6.51, 7.71], [-1.0, 8.85, 7.74], [3.09, 1.88, 7.75], [1.73, 4.18, 7.71], [3.05, 6.52, 7.71], [1.68, 8.87, 7.76], [5.78, 1.88, 7.8], [4.44, 4.22, 7.72], [5.75, 6.56, 7.74], [4.38, 8.87, 7.74], [8.44, 1.81, 7.75], [-3.61, 4.21, 7.74], [-2.31, 6.52, 7.74], [-3.68, 8.86, 7.73], [0.38, 1.83, 7.75], [-0.95, 4.14, 7.71], [1.71, 5.72, 9.86], [0.26, 8.04, 9.9], [-0.83, 10.48, 9.97], [3.17, 3.46, 9.88], [4.43, 5.84, 9.89], [2.99, 8.05, 9.82], [5.9, 3.49, 9.92], [-3.62, 5.75, 9.94], [-5.1, 8.26, 9.93], [-2.18, 3.22, 9.85], [-0.97, 5.63, 9.89], [-2.37, 8.04, 9.92], [-3.56, 10.4, 9.93], [0.46, 3.35, 9.86], [1.83, 10.31, 10.31]], "top_of_the_easiest_route_A": [[-1.63, 6.72, 17.83], [-3.73, 8.83, 17.93], [-4.52, 5.94, 17.79], [-5.84, 10.97, 17.79], [-6.61, 8.07, 17.83], [3.3, 5.22, 17.79], [-2.48, 3.81, 17.78], [-8.7, 10.27, 17.78], [1.26, 7.42, 17.79], [0.38, 4.55, 17.79], [5.37, 3.11, 17.78], [-0.82, 9.6, 17.79], [-2.95, 11.71, 17.83], [-3.28, 7.12, 18.84], [-5.44, 9.3, 18.84], [-6.2, 6.38, 18.72], [-7.46, 11.47, 18.85], [2.49, 8.59, 18.72], [1.65, 5.73, 18.67], [-4.15, 4.29, 18.85], [0.42, 10.74, 18.85], [-0.37, 7.92, 18.72], [-1.25, 5.03, 18.72], [3.7, 3.57, 18.72], [-2.47, 10.08, 18.84], [0.76, 2.89, 18.72], [-5.03, 3.46, 20.6], [-6.44, 5.83, 20.63], [-7.84, 8.12, 20.63], [-9.17, 10.39, 20.6], [-2.36, 3.34, 20.6], [-3.79, 5.76, 20.55], [-5.13, 8.16, 20.62], [-6.36, 10.42, 20.55], [0.4, 3.37, 20.63], [-1.06, 5.63, 20.63], [-2.45, 7.96, 20.62], [-3.61, 10.38, 20.62], [3.08, 3.44, 20.63], [1.65, 5.73, 20.65], [0.23, 7.99, 20.63], [-1.03, 10.32, 20.55], [-2.03, 2.14, 11.66], [-4.17, 4.3, 11.71], [0.33, 10.7, 11.7], [4.54, 6.42, 11.8], [3.67, 3.52, 11.78], [-2.54, 10.0, 11.73], [2.5, 8.59, 11.8], [1.62, 5.74, 11.84], [0.8, 2.85, 11.79], [-5.37, 9.29, 11.74], [-0.52, 8.02, 11.68], [-1.27, 5.08, 11.77], [-3.33, 7.16, 11.87], [-0.85, 3.39, 12.67], [-2.96, 5.48, 12.7], [7.02, 2.6, 12.59], [-5.0, 7.63, 12.76], [4.91, 4.73, 12.68], [4.15, 1.89, 12.77], [-7.0, 9.8, 12.73], [2.89, 6.92, 12.72], [2.03, 4.05, 12.71], [-4.16, 10.5, 12.78], [0.86, 9.08, 12.71], [-0.05, 6.28, 12.68], [-2.14, 8.33, 12.94], [-2.5, 3.81, 14.02], [-4.56, 5.96, 14.08], [5.36, 3.09, 14.03], [-6.63, 8.11, 14.08], [3.29, 5.24, 14.07], [2.45, 2.38, 14.08], [2.05, 10.28, 14.02], [1.2, 7.41, 14.05], [0.39, 4.54, 14.06], [-5.81, 10.98, 14.06], [-0.85, 9.56, 14.08], [-1.67, 6.69, 14.09], [-3.75, 8.83, 14.11], [-1.29, 5.04, 15.24], [-3.32, 7.16, 15.32], [-4.17, 4.26, 15.23], [-5.37, 9.29, 15.3], [-6.21, 6.42, 15.27], [3.69, 3.55, 15.26], [-7.47, 11.46, 15.23], [2.48, 8.61, 15.26], [1.63, 5.73, 15.24], [0.78, 2.86, 15.26], [0.4, 10.73, 15.24], [-0.42, 7.91, 15.28], [-2.51, 10.04, 15.33], [-2.91, 5.47, 16.47], [-4.97, 7.64, 16.51], [4.96, 4.76, 16.45], [-7.05, 9.8, 16.47], [2.88, 6.92, 16.43], [2.04, 4.06, 16.43], [-3.73, 2.63, 16.46], [0.82, 9.08, 16.46], [-0.02, 6.21, 16.43], [-0.86, 3.34, 16.45], [-1.25, 11.22, 16.48], [-2.09, 8.36, 16.51], [-4.15, 10.5, 16.51], [-3.72, 8.83, 1.15], [0.3, 1.86, 1.13], [-1.05, 4.21, 1.15], [-2.39, 6.53, 1.13], [-1.02, 8.85, 1.13], [2.98, 1.83, 1.13], [1.62, 4.16, 1.13], [0.32, 6.55, 1.13], [1.7, 8.84, 1.15], [5.69, 1.85, 1.16], [4.32, 4.14, 1.15], [3.03, 6.49, 1.13], [4.37, 8.83, 1.13], [8.38, 1.86, 1.16], [7.02, 4.18, 1.15], [5.69, 6.49, 1.13], [-2.37, 8.06, 3.32], [1.66, 1.07, 3.32], [0.32, 3.39, 3.32], [-1.01, 5.73, 3.31], [0.32, 8.06, 3.31], [4.34, 1.08, 3.33], [3.0, 3.41, 3.33], [1.66, 5.73, 3.32], [3.02, 8.06, 3.33], [7.04, 1.08, 3.34], [5.68, 3.42, 3.33], [4.35, 5.74, 3.32], [-5.05, 8.06, 3.32], [-1.02, 1.07, 3.32], [-2.37, 3.4, 3.33], [-3.71, 5.74, 3.32], [-1.0, 7.28, 5.47], [-2.35, 9.6, 5.54], [1.67, 2.61, 5.52], [0.33, 4.94, 5.5], [1.68, 7.29, 5.5], [0.33, 9.63, 5.5], [4.35, 2.64, 5.52], [3.02, 4.96, 5.51], [4.37, 7.3, 5.52], [3.01, 9.62, 5.52], [7.04, 2.64, 5.52], [5.71, 4.98, 5.52], [-3.69, 7.29, 5.53], [-5.04, 9.61, 5.53], [-1.02, 2.62, 5.51], [-2.36, 4.94, 5.49], [0.36, 6.46, 7.64], [-0.99, 8.85, 7.73], [3.06, 1.85, 7.74], [1.71, 4.16, 7.69], [3.03, 6.53, 7.7], [1.64, 8.86, 7.69], [5.67, 1.92, 7.71], [4.4, 4.24, 7.71], [5.75, 6.56, 7.76], [4.33, 8.86, 7.71], [8.35, 1.84, 7.72], [-3.66, 4.23, 7.71], [-2.28, 6.47, 7.63], [-3.67, 8.82, 7.75], [0.34, 1.82, 7.72], [-0.99, 4.14, 7.68], [1.7, 5.67, 9.87], [0.38, 7.88, 9.75], [3.17, 3.44, 9.86], [4.36, 5.89, 9.88], [2.92, 8.18, 9.89], [1.23, 10.42, 9.93], [5.84, 3.75, 9.89], [-5.24, 8.27, 9.96], [-6.54, 10.47, 9.92], [-2.39, 3.36, 9.85], [-1.0, 5.6, 9.85], [-2.96, 7.28, 9.92], [-3.71, 10.45, 9.86], [0.39, 3.37, 9.89], [-1.63, 9.14, 10.2]]}, "run_times": ["search for forms and paths on the learned potential PET-MAD, 13 runs (107 to 187 atoms): 2 to 2,381 s each on 8 vCPUs (AMD EPYC, Intel Xeon).", "search for forms and paths on the learned potential PET-MAD, 2 runs (186 to 188 atoms): 4,196 to 13,225 s each on 16 vCPUs (AMD EPYC).", "force constants on the learned potential PET-MAD, from which DFT's optimiser starts, 9 runs (186 to 187 atoms): 64 to 456 s each on 8 vCPUs (AMD EPYC, Intel Xeon).", "r²SCAN relaxations of forms, paths and saddles in the DFT code, 10 runs (186 to 187 atoms): 21 to 169 s each on one H100.", "r²SCAN single point, with a search for lower electronic states, in the DFT code, 10 runs (108 to 187 atoms): 38 to 87 s each on one H100.", "PBEsol stresses of the perfect crystal, for its lattice, in the DFT code (1 atoms): 6 s on 16 vCPUs (AMD EPYC).", "PBEsol single point, with a search for lower electronic states, in the DFT code, 9 runs (107 to 187 atoms): 22 to 55 s each on one H100.", "RPBE stresses of the perfect crystal, for its lattice, in the DFT code (1 atoms): 5 s on 16 vCPUs (AMD EPYC).", "RPBE single point, with a search for lower electronic states, in the DFT code, 9 runs (107 to 187 atoms): 24 to 43 s each on one H100.", "r²SCAN single point, with a search for lower electronic states, in the DFT code (187 atoms): 118 s on one H200.", "PBEsol single point, with a search for lower electronic states, in the DFT code, 2 runs (108 to 187 atoms): 21 to 64 s each on one H200.", "RPBE single point, with a search for lower electronic states, in the DFT code, 2 runs (108 to 187 atoms): 22 to 79 s each on one H200.", "r²SCAN relaxations of forms, paths and saddles in the DFT code, 5 runs (107 to 108 atoms): 242 to 869 s each on 8 vCPUs (AMD EPYC, Intel Xeon).", "r²SCAN single point, with a search for lower electronic states, in the DFT code, 4 runs (107 atoms): 308 to 696 s each on 16 vCPUs (AMD EPYC, AMD EPYC 9755)."]}